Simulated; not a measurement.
{"formula": "Ti5RhZn4", "space_group": "P4/mmm", "property": "Bader charges", "method": {"name": "r²SCAN, with Bader's analysis of the density", "program": "our DFT code", "known_error": "In our tests on over 100 crystals, our DFT code's and VASP's mean charges of an element differed by 0.01 e in the median, and by about 0.3 e at most, in perchlorates, where our DFT code's match a calculation with all the electrons."}, "notes": ["Sites are numbered by element in the order of the structure's list, and are given only where an element's atoms differ by 0.05 e or more.", "A Bader charge is not an oxidation state: in a salt it's usually smaller, and in an alloy it also counts how the atoms share the space.", "Our own script averages the atoms' charges, and gives any maximum of the density on a bond between two like atoms of a non-metal or metalloid to those atoms.", "Electrons between the atoms, as in an electride, count as an atom's unless the density has a maximum there."], "caution": "The crystal's structure or ground state is in some doubt; see the notes after the results.", "values": {"mean_charges_e": {"Ti": 1.17, "Rh": -1.63, "Zn": -1.06}, "charges_of_unlike_sites_e": {"Ti1": 1.09, "Ti2": 1.09, "Ti3": 1.3}, "mean_basin_volumes_Å3": {"Ti": 11.5, "Rh": 21.0, "Zn": 18.2}}, "structure": {"cell": {"a": 3.127, "c": 15.469}, "sites": [["Ti", "1a", 0, 0, 0], ["Ti", "2g", 0, 0, 0.2013], ["Ti", "2g", 0, 0, 0.4027], ["Rh", "1d", 0.5, 0.5, 0.5], ["Zn", "2h", 0.5, 0.5, 0.1004], ["Zn", "2h", 0.5, 0.5, 0.3018]], "relaxed_in": "r²SCAN", "starting_structure": "a calculated one from the Alexandria database"}, "ground_state": {"method": "r²SCAN", "program": "our DFT code", "energy_above_hull_meV_per_atom": 56, "magnetic_order": "antiferromagnetic", "kind_of_order_is_decided_in_this_method": false}, "notes_on_the_results": {"notes": ["The remaining notes are on the crystal's structure and ground state.", "The magnetic order is undecided, since the lowest states are too close to rank with confidence. DFT often gives a metal weak moments that the real one lacks, so this one's may not be real."]}, "run_times": {"this_property": ["Our DFT code, r²SCAN single point with Bader charges (20 atoms, 288 k-points, spin-polarised): 74 s on 16 vCPUs (AMD EPYC)."]}}